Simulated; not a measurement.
{"formula": "Ni3TiS4", "space_group": "P-43m", "property": "electric field gradients and quadrupole couplings", "method": {"name": "r²SCAN", "program": "our DFT code", "known_error": "In our tests on 74 crystals, none a known magnet or with a U, 83 quadrupole couplings lay typically 10% from the measured ones, but small ones can be far off, and in four salts with nearly degenerate d orbitals Fe's Mössbauer splittings were mostly 1.6 to 3 times too large."}, "notes": ["The gradients are for atoms at rest. Vzz is the tensor's principal value of largest size. A coupling is the size of eQVzz/h, for the isotope's tabulated quadrupole moment Q (Stone, IAEA, INDC(NDS)-0833, 2021).", "The gradient at Ni is less sure than the known error says. In our repeats of gradients over 0.3 × 10²¹ V/m² that passed our other checks, our DFT code's and VASP's sizes differed by over a quarter at 17 of 48 sites of Ni and 12 of 44 of Ir, against 4% of all others.", "The remaining notes are on the crystal's structure and ground state.", "Without a U, r²SCAN can turn an insulating sulfide or selenide with moments into a metal, as r²SCAN did GaV₄S₈ in our tests, though most such metals had no gap in HSE06 either.", "r²SCAN can give a metal moments that are too large, or that the real one lacks, and can choose the wrong order."], "caution": "Some of these results are doubtful; see the notes after them.", "values": {"sites": {"Ni": {"Vzz_1e21_V_per_m2": -7.93, "asymmetry": 0.32, "isotope": "61Ni", "quadrupole_coupling_size_MHz": 31.1, "highest_NQR_line_MHz": 15.8}, "Ti": {"Vzz_1e21_V_per_m2": -0.45, "asymmetry": 0.51, "isotope": "49Ti", "quadrupole_coupling_size_MHz": 2.7, "highest_NQR_line_MHz": 0.564}, "S": {"Vzz_1e21_V_per_m2": -8.96, "asymmetry": 0.14, "Vzz_axis": "along ⟨111⟩ (towards a neighbouring Ti)", "isotope": "33S", "quadrupole_coupling_size_MHz": 15.0, "highest_NQR_line_MHz": 7.54}}}, "structure": {"cell": {"a": 5.306}, "sites": [["Ni", "3c", 0, 0.5, 0.5], ["Ti", "1b", 0.5, 0.5, 0.5], ["S", "4e", 0.2537, 0.2537, 0.2537]], "relaxed_in": "r²SCAN", "starting_structure": "a calculated one from the Alexandria database"}, "ground_state": {"method": "r²SCAN", "program": "our DFT code", "energy_above_hull_meV_per_atom": 115, "magnetic_order": "antiferromagnetic"}, "notes_on_the_results": {"notes": ["Among the atoms of S, Vzz lies along 4 different directions.", "By Löwdin's projections, S's p orbital along the axis of Vzz holds 1.62 electrons, and the two across it 1.51 each on average. These counts move charge from anions to cations, so they compare only between sites with like neighbours, and to about 0.03 electron. In our tests an imbalance of under 0.2 electron followed the gradient poorly.", "At Ni and Ti, a coarser mesh of k-points may change the gradient by up to a quarter, or by 0.04 × 10²¹ V/m² where it is small.", "The gradients are those of the magnetic state, whose order, uneven filling of the orbitals or slight distortion can give a site a gradient or an asymmetry that the structure's symmetry forbids. Where it makes a site's atoms differ, the largest is given. Vzz runs from −8.96 to −8.28 at S and from −7.93 to +2.90 at Ni. An NQR line leaves out the hyperfine field of that order, which would split it.", "The remaining notes are on the crystal's structure and ground state.", "In its magnetic order, a distortion strains the crystal by up to 1.4% and shifts atoms by up to 0.02 Å, which is averaged out in the structure that is given."]}, "run_times": {"this_property": ["Our DFT code, r²SCAN single point with electric field gradients, 2 runs (16 atoms, spin-polarised): 64 s (300 k-points) and 86 s (648 k-points) on 16 vCPUs (AMD EPYC).", "Our DFT code, r²SCAN single point (16 atoms, 432 k-points, spin-polarised): 56 s on 16 vCPUs (AMD EPYC).", "Together these used 55 vCPU-minutes."]}}